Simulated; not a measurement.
{"material": "PtSeS on PtTeSe", "family": "stacked monolayers of transition-metal dichalcogenides", "design": {"first": "PtTeSe", "second": "PtSeS"}, "what": "The band offsets of one monolayer on another. The barrier for an electron is the second sheet's conduction edge less the first's, and for a hole the first's valence edge less the second's. Where a sheet's two faces are of different elements, the one named last faces the other sheet. A polar sheet's free structure may be given either way up. No sheet's stability was tested. Structures are Cartesian, in Å.", "method": "Each free sheet is relaxed in r²SCAN+rVV10 within its structure type, after a rough relaxation in PBEsol. Its band edges against the vacuum are HSE06's, with r²SCAN's shift by spin–orbit coupling. A slightly strained common cell, relaxed in r²SCAN+rVV10, adds the dipole that joining makes. It stands for a twisted or incommensurate stack, on which the spacing and binding depend. The sheets' mixing of states and screening of each other are left out, as are excitons, and an alloy is one ordered cell. All is in VASP, without spin polarisation.", "check_against_measurements": {"summary": "Five measured barriers for electrons, all between dichalcogenides of Mo, W or Pt, were missed by 0.07 eV on average, and the difference between two that share a sheet by 0.13 eV, against 0.29 for predicting no change. Three are differences of excitons' energies that neglect their binding, so are probably too small (Baranowski 2017, Catanzaro 2023, Zhao 2024), one is converted from a valence offset (Li 2021, with Goryca 2019's gaps), and the only one from tunnelling spectra was missed by 0.26 eV (Zhang 2025). No polar sheet, no sheet of Zr, Hf or Pd, and no gap or binding energy was checked.", "properties": {"barrier for electrons": {"bar": "missed, with only five measured junctions and four independent changes, where it asks for six of each (their error in a change was 0.13 eV, against 0.29 for predicting none)", "least_change_taken_as_resolved": "0.3 eV"}}, "failed": {"barrier for holes": "an error in a change of 1.12 eV, against a bar of 0.35 and 1.07 for predicting no change, mostly through three doubtful measurements among nine"}}, "caution": "Some of these results are doubtful; see the notes after them.", "first": {"name": "PtTeSe", "formula": "PtTeSe", "structure_type": "octahedra, like CdI₂", "edges_against_the_facing_vacuum_eV": {"r2SCAN": {"valence": -5.848, "conduction": -4.722}, "HSE06": {"valence": -5.997, "conduction": -4.565}, "HSE06_with_spin_orbit_shift": {"valence": -5.727, "conduction": -4.596}}, "edges_in_this_cell's_zone": ["Γ", "0.82 Å⁻¹ from Γ"], "gap_eV": 1.131, "least_direct_gap_eV": 1.656, "vacuum_rise_from_far_to_facing_side_eV": 0.883, "before_relaxing": {"symbols": ["Se", "Pt", "Te"], "cell": [[3.6608, 0.0, 0.0], [-1.8304, 3.170346, 0.0], [0.0, 0.0, 17.188142]], "positions": [[-0.0, 2.113564, 7.0], [0.0, 0.0, 8.444454], [1.8304, 1.056782, 10.188142]]}, "relaxed": {"symbols": ["Se", "Pt", "Te"], "cell": [[3.832608, 0.0, 0.0], [-1.916304, 3.319136, 0.0], [0.0, 0.0, 16.727501]], "positions": [[-0.0, 2.212757, 7.0], [-0.0, 0.0, 8.309944], [1.916304, 1.106379, 9.727501]]}}, "second": {"name": "PtSeS", "formula": "PtSeS", "structure_type": "octahedra, like CdI₂", "edges_against_the_facing_vacuum_eV": {"r2SCAN": {"valence": -6.623, "conduction": -4.838}, "HSE06": {"valence": -6.923, "conduction": -4.655}, "HSE06_with_spin_orbit_shift": {"valence": -6.786, "conduction": -4.675}}, "edges_in_this_cell's_zone": ["Γ", "0.45 Å⁻¹ from Γ"], "gap_eV": 2.111, "least_direct_gap_eV": 2.29, "vacuum_rise_from_far_to_facing_side_eV": 0.744, "before_relaxing": {"symbols": ["S", "Pt", "Se"], "cell": [[3.4463, 0.0, 0.0], [-1.72315, 2.984583, 0.0], [0.0, 0.0, 16.970596]], "positions": [[-0.0, 1.989722, 7.0], [0.0, 0.0, 8.359818], [1.72315, 0.994861, 9.970596]]}, "relaxed": {"symbols": ["S", "Pt", "Se"], "cell": [[3.606292, 0.0, 0.0], [-1.803146, 3.12314, 0.0], [0.0, 0.0, 16.576884]], "positions": [[-0.0, 2.082093, 7.0], [-0.0, 0.0, 8.224162], [1.803146, 1.041047, 9.576884]]}}, "alignment": "type I, with both carriers lowest in PtTeSe", "barriers_from_first_into_second_eV": {"electron": 0.001, "hole": 0.978}, "stack": {"principal_strains": [[-0.0103, -0.0103], [0.0106, 0.0106]], "spacing_A": 3.267, "rigid_binding_meV_per_A2": 15.46, "rise_of_second_sheet_by_the_dipole_eV": 0.081, "before_relaxing": {"symbols": ["Se", "Pt", "Te", "Se", "Pt", "Te", "Se", "Pt", "Te", "Se", "Pt", "Te", "Se", "Pt", "Te", "Se", "Pt", "Te", "Se", "Pt", "Te", "Se", "Pt", "Te", "Se", "Pt", "Te", "Se", "Pt", "Te", "Se", "Pt", "Te", "Se", "Pt", "Te", "S", "Pt", "Se", "S", "Pt", "Se", "S", "Pt", "Se", "S", "Pt", "Se", "S", "Pt", "Se", "S", "Pt", "Se", "S", "Pt", "Se", "S", "Pt", "Se", "S", "Pt", "Se", "S", "Pt", "Se", "S", "Pt", "Se", "S", "Pt", "Se", "S", "Pt", "Se"], "cell": [[13.14032, 0.0, 0.0], [6.570159, 11.379851, 0.0], [0.0, 0.0, 22.643385]], "positions": [[5.475133, 5.689926, 9.727501], [3.28508, 5.689926, 8.417557], [4.380107, 3.793284, 7.0], [8.760213, 7.586567, 9.727501], [6.57016, 7.586567, 8.417557], [7.665187, 5.689926, 7.0], [12.045293, 9.483209, 9.727501], [9.85524, 9.483209, 8.417557], [10.950267, 7.586567, 7.0], [2.190053, 0.0, 9.727501], [0.0, 0.0, 8.417557], [7.665186, 9.483209, 7.0], [5.475133, 1.896642, 9.727501], [3.28508, 1.896642, 8.417557], [4.380107, -0.0, 7.0], [8.760213, 3.793284, 9.727501], [6.57016, 3.793284, 8.417557], [7.665187, 1.896642, 7.0], [12.045293, 5.689926, 9.727501], [9.85524, 5.689926, 8.417557], [10.950267, 3.793284, 7.0], [15.330373, 7.586567, 9.727501], [13.14032, 7.586567, 8.417557], [14.235347, 5.689926, 7.0], [5.475132, 9.483209, 9.727501], [16.4254, 9.483209, 8.417557], [4.380107, 7.586567, 7.0], [8.760213, 0.0, 9.727501], [6.57016, 0.0, 8.417557], [14.235347, 9.483209, 7.0], [12.045293, 1.896642, 9.727501], [9.85524, 1.896642, 8.417557], [10.950267, -0.0, 7.0], [2.190053, 3.793284, 9.727501], [13.14032, 3.793284, 8.417557], [1.095027, 1.896642, 7.0], [14.966511, 9.215523, 13.066501], [16.482701, 10.674478, 14.290663], [14.461113, 11.25806, 15.643385], [13.955717, 5.71403, 13.066501], [15.471908, 7.172985, 14.290663], [13.45032, 7.756567, 15.643385], [12.944924, 2.212538, 13.066501], [14.461114, 3.671493, 14.290663], [12.439526, 4.255075, 15.643385], [11.428732, 8.34015, 13.066501], [12.944923, 9.799105, 14.290663], [10.923335, 10.382687, 15.643385], [10.417939, 4.838657, 13.066501], [11.934129, 6.297612, 14.290663], [9.912541, 6.881194, 15.643385], [9.407145, 1.337164, 13.066501], [10.923335, 2.796119, 14.290663], [8.901747, 3.379701, 15.643385], [7.890954, 7.464777, 13.066501], [9.407144, 8.923732, 14.290663], [7.385556, 9.507313, 15.643385], [6.88016, 3.963284, 13.066501], [8.396351, 5.422239, 14.290663], [6.374763, 6.005821, 15.643385], [5.869367, 0.461791, 13.066501], [7.385557, 1.920746, 14.290663], [5.363969, 2.504328, 15.643385], [4.353175, 6.589403, 13.066501], [5.869366, 8.048358, 14.290663], [16.988098, 8.63194, 15.643385], [3.342382, 3.087911, 13.066501], [4.858572, 4.546866, 14.290663], [15.977304, 5.130448, 15.643385], [8.901747, 10.966269, 13.066501], [3.847778, 1.045373, 14.290663], [1.82619, 1.628955, 15.643385], [18.504289, 10.090896, 13.066501], [0.31, 0.17, 14.290663], [11.428732, 0.753582, 15.643385]]}, "relaxed": {"symbols": ["Se", "Pt", "Te", "Se", "Pt", "Te", "Se", "Pt", "Te", "Se", "Pt", "Te", "Se", "Pt", "Te", "Se", "Pt", "Te", "Se", "Pt", "Te", "Se", "Pt", "Te", "Se", "Pt", "Te", "Se", "Pt", "Te", "Se", "Pt", "Te", "Se", "Pt", "Te", "S", "Pt", "Se", "S", "Pt", "Se", "S", "Pt", "Se", "S", "Pt", "Se", "S", "Pt", "Se", "S", "Pt", "Se", "S", "Pt", "Se", "S", "Pt", "Se", "S", "Pt", "Se", "S", "Pt", "Se", "S", "Pt", "Se", "S", "Pt", "Se", "S", "Pt", "Se"], "cell": [[13.14032, 0.0, 0.0], [6.570159, 11.379851, 0.0], [0.0, 0.0, 22.57826]], "positions": [[5.48066, 5.684547, 9.778435], [3.284912, 5.690327, 8.448747], [4.383196, 3.794198, 7.002573], [8.770585, 7.586753, 9.76877], [6.571094, 7.584523, 8.447045], [7.666145, 5.686734, 7.001453], [12.050029, 9.491623, 9.776325], [9.857583, 9.483215, 8.446878], [10.951126, 7.585979, 7.005788], [2.18796, 0.00811, 9.76031], [-0.001317, 4.1e-05, 8.443477], [7.666165, 9.481572, 7.004292], [5.475217, 1.902706, 9.779333], [3.285083, 1.899554, 8.447355], [4.380751, 0.002742, 7.003136], [8.760046, 3.791475, 9.781693], [6.570611, 3.793504, 8.449928], [7.664364, 1.89827, 7.0], [12.044033, 5.691099, 9.780938], [9.857049, 5.688958, 8.446997], [10.949025, 3.79077, 7.003324], [15.331908, 7.58252, 9.780769], [13.140923, 7.586151, 8.451972], [14.234961, 5.689841, 7.007702], [18.617462, 9.473152, 9.763458], [16.423357, 9.481306, 8.44906], [4.381171, 7.586215, 7.005446], [8.757084, -0.002931, 9.77894], [6.56999, 0.000645, 8.447284], [14.234248, 9.483943, 7.005549], [12.033875, 1.893241, 9.770277], [9.853661, 1.89585, 8.448988], [10.946127, 9.1e-05, 7.003231], [15.324709, 3.796381, 9.777255], [13.13982, 3.794491, 8.450217], [1.095181, 1.898358, 7.004815], [14.964222, 9.21799, 13.036313], [16.481088, 10.676459, 14.24598], [14.457454, 11.258455, 15.575886], [13.95796, 5.715408, 13.034259], [15.470255, 7.173871, 14.244744], [13.448181, 7.754985, 15.57826], [12.955283, 2.21846, 13.047206], [14.463104, 3.671998, 14.245802], [12.442539, 4.254734, 15.577745], [11.426859, 8.332572, 13.040534], [12.94538, 9.799295, 14.24343], [10.923275, 10.380472, 15.577077], [10.417626, 4.838686, 13.03548], [11.933701, 6.295895, 14.243416], [9.914018, 6.876093, 15.577468], [9.410468, 1.344098, 13.036946], [10.923944, 2.796756, 14.243428], [8.902742, 3.378752, 15.573854], [7.880015, 7.461502, 13.048275], [9.407848, 8.921161, 14.24853], [7.385313, 9.506378, 15.578203], [6.877341, 3.963582, 13.033006], [8.395423, 5.420188, 14.242937], [6.374589, 6.006099, 15.575798], [5.872275, 0.455493, 13.037515], [7.384929, 1.921763, 14.24068], [5.365147, 2.506499, 15.574825], [4.346646, 6.593478, 13.038878], [5.867852, 8.047984, 14.247948], [16.98377, 8.633072, 15.577854], [3.348706, 3.084384, 13.039813], [4.859104, 4.547084, 14.242473], [15.978687, 5.133689, 15.577812], [8.90459, 10.959067, 13.058461], [3.849688, 1.045296, 14.246802], [1.829148, 1.631295, 15.578209], [18.500809, 10.099769, 13.054891], [0.310158, 0.171345, 14.249952], [11.428023, 0.754878, 15.576934]]}}, "notes_on_the_results": {"warnings": ["One barrier is too near zero for this method to settle the type of alignment."]}, "run_times": ["r²SCAN+rVV10 relaxation of a free sheet in VASP, on 8×8 k-points (3 atoms): 278 s on 16 vCPUs (AMD EPYC).", "r²SCAN and HSE06 bands of a free sheet in VASP, on 12×12 k-points (3 atoms): 87 s on 16 vCPUs (Intel Xeon).", "r²SCAN bands of a free sheet with spin–orbit coupling in VASP, on 24×24 k-points (3 atoms): 518 s on 16 vCPUs (AMD EPYC).", "r²SCAN+rVV10 relaxation of a free sheet in VASP, on 9×9 k-points (3 atoms): 334 s on 16 vCPUs (Intel Xeon).", "r²SCAN and HSE06 bands of a free sheet in VASP, on 18×18 k-points (3 atoms): 274 s on 16 vCPUs (AMD EPYC).", "r²SCAN bands of a free sheet with spin–orbit coupling in VASP, on 36×36 k-points (3 atoms): 374 s on 16 vCPUs (Intel Xeon).", "r²SCAN+rVV10 search for the stack's spacing in VASP, on 2×2 k-points (75 atoms): 1,151 s on 60 vCPUs (AMD EPYC).", "r²SCAN+rVV10 relaxation of the stack in VASP, on 2×2 k-points (75 atoms): 801 s on 60 vCPUs (AMD EPYC).", "r²SCAN+rVV10 energy and dipole of the stack in VASP, on 2×2 k-points (75 atoms): 1,001 s on 60 vCPUs (AMD EPYC).", "r²SCAN+rVV10 energy and dipole of the stack's lower sheet in VASP, on 2×2 k-points (36 atoms): 276 s on 60 vCPUs (AMD EPYC).", "r²SCAN+rVV10 energy and dipole of the stack's upper sheet in VASP, on 2×2 k-points (39 atoms): 166 s on 60 vCPUs (AMD EPYC)."]}